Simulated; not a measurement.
{"formula": "Sc8CoSn2", "space_group": "Immm", "property": "orbital make-up of the electronic states", "method": {"name": "r²SCAN, with Löwdin's projections of the states", "program": "our DFT code", "known_error": "In our tests on 61 crystals, our DFT code and VASP agreed within 0.05 eV on a centre and 1 point on a share nine times in ten, but another choice of orbitals often changes a share by 10 to 60% of itself, and typically moves a centre by 0.1 eV, or by 0.3 for an early metal's d and 0.7 for a metal's p."}, "notes": ["Our DFT code projects the states on free atoms' orbitals, made orthogonal by Löwdin's method, and our own script averages over energy, so counts and shares are approximate.", "A shell's centre is the mean energy of the middle 80% of its filled states, over all its element's atoms, and its marks are the means around their 10% and 90% points. Its count includes its share of the bonds, so a formally empty shell has one too.", "Energies are from the Fermi level, and states are counted down to −12 eV, or −17 for Sc 3d, Sn 5s and Sn 5p. A shell may have gaps between its marks, so its centre is a mean and needn't be a level. Weight in a distant band can pull a mark far out, and the centre too.", "Densities of states are of both spins, and are converged to about 5%, except beside narrow peaks and in dips. Those at the Fermi level are averaged over about 0.1 eV, so beside a steep edge they take in its tail.", "The rest of the states lies in shells that aren't named, such as most elements' outer s, or in no orbital, as between the atoms. Most metals' empty p shells aren't projected on, so their neighbours' counts and shares take in part of that weight.", "The d shell of Sc is wide enough to take in part of the neighbours' states, so its weight in the filled states and at the Fermi level can be too high.", "These states are calculated without spin–orbit coupling, which would split Sn 5p.", "The remaining notes are on the crystal's structure and ground state.", "r²SCAN puts the magnetic metals Cr, Fe and Co too low in energy beside many of their compounds, so one that has been made can seem unstable, most of all where that element is among its competing phases.", "r²SCAN can give a metal moments that are too large, or that the real one lacks, and can choose the wrong order."], "values": {"filled_shells": {"Sc 3d": {"electrons_per_atom": 1.9, "centre_eV": -1.45, "lower_mark_eV": -3.5, "upper_mark_eV": -0.2}, "Co 3d": {"electrons_per_atom": 7.9, "centre_eV": -2.27, "lower_mark_eV": -3.0, "upper_mark_eV": -1.4}, "Sn 5s": {"electrons_per_atom": 1.4, "centre_eV": -8.1, "lower_mark_eV": -8.7, "upper_mark_eV": -6.1}, "Sn 5p": {"electrons_per_atom": 3.5, "centre_eV": -2.8, "lower_mark_eV": -4.2, "upper_mark_eV": -1.5}}, "states_at_the_fermi_level_per_eV_per_atom": 0.89, "mean_states_per_eV_per_atom_in_ranges_from_the_fermi_level": {"−1.5 to 0 eV": 0.71, "−0.3 to 0 eV": 0.81, "0 to 0.3 eV": 0.89, "0 to 1.5 eV": 1.19}, "shares_at_the_fermi_level_percent": {"Sc 3d": 81, "Co 3d": 4, "Sn 5p": 3, "the rest": 12}, "states_at_the_fermi_level_per_eV_per_atom_of_its_element": {"Sc 3d": 0.98, "Co 3d": 0.44, "Sn 5s": 0.009, "Sn 5p": 0.14}}, "structure": {"cell": {"a": 5.065, "b": 6.464, "c": 14.774}, "sites": [["Sc", "4g", 0, 0.2428, 0], ["Sc", "4i", 0, 0, 0.1899], ["Sc", "8l", 0, 0.2414, 0.3745], ["Co", "2b", 0, 0.5, 0.5], ["Sn", "4j", 0.5, 0, 0.3148]], "relaxed_in": "r²SCAN", "starting_structure": "a calculated one from the Alexandria database"}, "ground_state": {"method": "r²SCAN", "program": "our DFT code", "energy_above_hull_meV_per_atom": 64, "magnetic_order": "ferrimagnetic"}, "notes_on_the_results": {"notes": ["Within 1.5 eV of the Fermi level the density of states, per eV and atom and averaged over about 0.1 eV, is highest (1.47) at +0.90 eV. Within 1.5 eV of the Fermi level it is lowest (0.54) at −0.40 eV."]}, "run_times": {"this_property": ["Our DFT code, r²SCAN single point with density of states (11 atoms, 8×8×8 k-mesh, 14×14×14 k-mesh for the density of states, spin-polarised): 2.8 min on 16 vCPUs (AMD EPYC)."]}}